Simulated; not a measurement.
{"formula": "Y4Zr3O12", "space_group": "P-1", "property": "point defect", "of": {"defect": "N on O's site", "site": ["O", "2i", 0.1716, 0.4303, 0.5746]}, "method": {"name": "HSE06 supercell at one k-point, with the atoms held where r²SCAN left them after a search in PBEsol, and corrected for its size", "program": "VASP 6.6.1, with our DFT code for the band gap and the permittivities, and pydefect 0.10.1 for the correction", "known_error": "Only two deep acceptors' levels were checked, which were 0.06 and 0.13 eV deeper than measured."}, "notes": ["Only the nearest neighbours are listed, so longer bonds may be left out.", "The remaining notes are on the crystal's structure and ground state.", "The gap in r²SCAN is typically 20 to 30% too narrow, by our tests."], "caution": "Some of these results are doubtful; see the notes after them.", "values": {"host_band_gap_eV": 5.83, "stable_charges": null, "transition_levels": [{"charges": "+3/+2", "above_valence_band_eV": 1.57, "below_conduction_band_eV": 4.26}, {"charges": "+2/-1", "above_valence_band_eV": null, "below_conduction_band_eV": null}]}, "structure": {"cell": {"a": 6.318, "b": 6.37, "c": 6.552, "alpha": 99.88, "beta": 98.48, "gamma": 99.61}, "sites": [["Y", "2i", 0.3027, 0.1345, 0.6097], ["Y", "2i", 0.3871, 0.6996, 0.8659], ["Zr", "1a", 0, 0, 0], ["Zr", "2i", 0.1518, 0.6025, 0.3301], ["O", "2i", 0.0224, 0.6788, 0.8823], ["O", "2i", 0.0787, 0.9126, 0.3046], ["O", "2i", 0.1716, 0.4303, 0.5746], ["O", "2i", 0.3138, 0.0662, 0.9406], ["O", "2i", 0.4114, 0.8115, 0.5657], ["O", "2i", 0.4137, 0.5837, 0.1795]], "relaxed_in": "r²SCAN", "starting_structure": "a calculated one from the Materials Project"}, "ground_state": {"method": "r²SCAN", "program": "our DFT code", "energy_above_hull_meV_per_atom": 0, "magnetic_order": "none"}, "notes_on_the_results": {"notes": ["Charges from +3 to −1 were calculated, in a supercell of 76 atoms whose images lie 9.7 Å apart. There, at one mean-value k-point, away from Γ, VASP relaxed 19 defect structures with PBEsol, and then, with r²SCAN, the best at each charge that the defect held. A relaxation stops, often at its first step in the second functional, once it is predicted to gain under 4 meV more in the first or 8 meV in the second, and that gain is counted. One that runs out of steps may have up to 50 meV left. The size correction (after Kumagai and Oba) uses a static permittivity of 17 to 22 by axis. Of three sites it is on the one that is lowest at a charge of −1, by 0.20 and 0.31 eV in PBEsol. Its other charges were started only there, and on another site its levels may differ. Of the six sites that O has, only three were calculated.", "VASP then ran HSE06 on five of the defect's structures and on the perfect cell, with the atoms held. Those are the states that were stable in r²SCAN or might become so, and the hybrid hasn't tested any other charge. The valence-band top is the perfect cell's highest level, moved by r²SCAN's step from its k-point to the true top, and the gap of 5.8 eV is HSE06's by our DFT code.", "The study in r²SCAN has these doubts. The closed shell at a charge of +1 came out unstable beside a stable open one, from whose structure it wasn't started. So a lower form or spin of it may have been missed, and its energy and levels aren't settled. The hybrid ran only on its structures, so a level beside a charge of +1 isn't settled here either.", "As the Fermi level rises through the gap, the defect's charge seems to go from +3 to +2, then −1. (+3/+2) lies 1.57 eV above the valence-band top and 4.26 eV below the conduction-band bottom. (+2/−1) isn't settled, and came out 2.16 eV above the valence-band top and 3.67 eV below the conduction-band bottom. It takes more than one electron at once (negative U), and there the charge +1 lies 0.17 eV higher and 0 lies 0.17 eV higher.", "Counting from the valence-band top, the study from r²SCAN's energies, in the same gap, has (+3/+2) at 1.42 eV; (+2/−1) at 2.10 eV. Not all of that study's levels are settled.", "At a charge of −1, it has 2 Zr at 2.04 to 2.12 Å and 2 Y at 2.20 to 2.35 Å, where O had 2 Zr at 2.09 to 2.21 Å and 2 Y at 2.21 to 2.40 Å. At a charge of +2, with one unpaired electron and 67% of the atoms' spin on one N, it has 1 O at 1.39 Å, 1 Zr at 2.26 Å and 1 Y at 2.44 Å, where O had 2 Zr at 2.09 to 2.21 Å and 2 Y at 2.21 to 2.40 Å (of which 1 Y is now 2.52 Å away and 1 Zr is now 2.87 Å away), and lies 0.7 Å off the site. At a charge of +3, it has 2 O at 1.45 to 1.49 Å and 2 Zr at 2.12 to 2.40 Å, where O had 2 Zr at 2.09 to 2.21 Å and 2 Y at 2.21 to 2.40 Å (of which 2 Y are now 2.99 to 3.58 Å away), and lies 1.2 Å off the site.", "HSE06 often makes so wide a gap too narrow, by a few tenths of an eV or, in the widest, by over 2 eV, so levels may lie further from one edge or both than is given, and one just inside the true gap may be missed."]}, "run_times": {"this_property": ["Our DFT code, r²SCAN single point (19 atoms, 48 k-points): 14 s on 4 vCPUs (Intel Xeon).", "Our DFT code, HSE06 single point with band energies (19 atoms, 3×3×3 k-mesh, bands at 8 k-points): 1.9 min on 16 vCPUs (Intel Xeon).", "Our DFT code, r²SCAN single point with band energies (19 atoms, 100 k-points, bands at 4 k-points): 33 s on 4 vCPUs (Intel Xeon Platinum 8488C).", "Our DFT code, r²SCAN DFPT Γ-point phonons, permittivity and Born charges with their ground state (19 atoms, 48 k-points, further k-points of its own for the field's response): 32 s on 16 vCPUs (AMD EPYC).", "pydefect, finite-size charge corrections, 25 runs: 2 to 3 s each on 4 vCPUs (AMD EPYC), summing to 54 s.", "Its runs, timed or not, include those on the perfect crystal, and the semilocal search for the defect's structures."]}}